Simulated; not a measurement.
{"formula": "MnTi3Se6", "space_group": "R-3", "property": "Bader charges", "method": {"name": "r²SCAN, with Bader's analysis of the density", "program": "our DFT code", "known_error": "In our tests on over 100 crystals, our DFT code's and VASP's mean charges of an element differed by 0.01 e in the median, and by about 0.3 e at most, in perchlorates, where our DFT code's match a calculation with all the electrons."}, "notes": ["A Bader charge is not an oxidation state: in a salt it's usually smaller, and in an alloy it also counts how the atoms share the space.", "Our own script averages the atoms' charges, and gives any maximum of the density on a bond between two like atoms of a non-metal or metalloid to those atoms.", "Electrons between the atoms, as in an electride, count as an atom's unless the density has a maximum there.", "The remaining notes are on the crystal's structure and ground state.", "Without a U, r²SCAN can turn an insulating sulfide or selenide with moments into a metal, as r²SCAN did GaV₄S₈ in our tests, though most such metals had no gap in HSE06 either.", "r²SCAN can give a metal moments that are too large, or that the real one lacks, and can choose the wrong order."], "values": {"mean_charges_e": {"Mn": 1.15, "Ti": 1.65, "Se": -1.02}, "mean_basin_volumes_Å3": {"Mn": 11.8, "Ti": 10.0, "Se": 28.3}}, "structure": {"cell": {"a": 6.254, "c": 18.717}, "sites": [["Mn", "3a", 0, 0, 0], ["Ti", "3b", 0, 0, 0.5], ["Ti", "6c", 0, 0, 0.1673], ["Se", "18f", -0.0009, 0.3357, 0.9148]], "relaxed_in": "r²SCAN", "starting_structure": "a calculated one from the Alexandria database"}, "ground_state": {"method": "r²SCAN", "program": "our DFT code", "energy_above_hull_meV_per_atom": 1, "magnetic_order": "ferrimagnetic"}, "run_times": {"this_property": ["Our DFT code, r²SCAN single point with Bader charges (10 atoms, 8×8×8 k-mesh, spin-polarised): 44 s on 16 vCPUs (AMD EPYC)."]}}